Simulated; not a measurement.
{"formula": "La6SbAs3S2", "space_group": "C2/m", "property": "orbital make-up of the electronic states", "method": {"name": "r²SCAN+rVV10, with Löwdin's projections of the states", "program": "our DFT code", "known_error": "In our tests on 61 crystals, our DFT code and VASP agreed within 0.05 eV on a centre and 1 point on a share nine times in ten, but another choice of orbitals often changes a share by 10 to 60% of itself, and typically moves a centre by 0.1 eV, or by 0.3 for an early metal's d and 0.7 for a metal's p."}, "notes": ["Our DFT code projects the states on free atoms' orbitals, made orthogonal by Löwdin's method, and our own script averages over energy, so counts and shares are approximate.", "A shell's centre is the mean energy of the middle 80% of its filled states, over all its element's atoms, and its marks are the means around their 10% and 90% points. Its count includes its share of the bonds, so a formally empty shell has one too.", "Energies are from the Fermi level, and states are counted down to −12 eV, or −17 for La 5d, Sb 5s, Sb 5p, As 4s, As 4p and S 3p. A shell may have gaps between its marks, so its centre is a mean and needn't be a level. Weight in a distant band can pull a mark far out, and the centre too.", "Densities of states are of both spins, and are converged to about 5%, except beside narrow peaks and in dips. Those at the Fermi level are averaged over about 0.1 eV, so beside a steep edge they take in its tail.", "The rest of the states lies in shells that aren't named, such as most elements' outer s, or in no orbital, as between the atoms. Most metals' empty p shells aren't projected on, so their neighbours' counts and shares take in part of that weight.", "The d shell of La is wide enough to take in part of the neighbours' states, so its weight in the filled states and at the Fermi level can be too high.", "The f shell of La is empty in the free atom, so its count is mixed in from other states, and its weight in the filled states and at the Fermi level depends much on the projection.", "These states are calculated without spin–orbit coupling, which would split Sb 5p."], "values": {"filled_shells": {"La 5d": {"electrons_per_atom": 2.0, "centre_eV": null, "lower_mark_eV": null, "upper_mark_eV": -0.7}, "La 4f": {"electrons_per_atom": 0.2, "centre_eV": -2.19, "lower_mark_eV": -5.0, "upper_mark_eV": -0.4}, "Sb 5s": {"electrons_per_atom": 1.4, "centre_eV": -9.02, "lower_mark_eV": -9.1, "upper_mark_eV": -8.6}, "Sb 5p": {"electrons_per_atom": 3.6, "centre_eV": -2.2, "lower_mark_eV": -3.3, "upper_mark_eV": -1.4}, "As 4s": {"electrons_per_atom": 1.5, "centre_eV": -10.45, "lower_mark_eV": -10.6, "upper_mark_eV": -10.2}, "As 4p": {"electrons_per_atom": 3.8, "centre_eV": -2.48, "lower_mark_eV": -3.3, "upper_mark_eV": -1.8}, "S 3p": {"electrons_per_atom": 4.6, "centre_eV": -4.3, "lower_mark_eV": -4.7, "upper_mark_eV": -3.3}}, "states_at_the_fermi_level_per_eV_per_atom": 0.32, "mean_states_per_eV_per_atom_in_ranges_from_the_fermi_level": {"−1.5 to 0 eV": 0.16, "−0.3 to 0 eV": 0.28, "0 to 0.3 eV": 0.36, "0 to 1.5 eV": 0.72}, "shares_at_the_fermi_level_percent": {"La 5d": 74, "La 4f": 12, "As 4p": 5, "Sb 5p": 3, "S 3p": 2, "the rest": 4}, "states_at_the_fermi_level_per_eV_per_atom_of_its_element": {"La 5d": 0.48, "La 4f": 0.075, "Sb 5s": 0.002, "Sb 5p": 0.1, "As 4s": 0.001, "As 4p": 0.069, "S 3p": 0.044}}, "structure": {"cell": {"a": 18.923, "b": 4.343, "c": 8.696, "beta": 103.38}, "sites": [["La", "4i", 0.1667, 0, 0.5832], ["La", "4i", 0.1712, 0, 0.0855], ["La", "4i", 0.4986, 0, 0.7379], ["Sb", "2a", 0, 0, 0], ["As", "2c", 0, 0, 0.5], ["As", "4i", 0.3341, 0, 0.1698], ["S", "4i", 0.3305, 0, 0.6627]], "relaxed_in": "r²SCAN+rVV10", "starting_structure": "a calculated one from the Alexandria database"}, "ground_state": {"method": "r²SCAN+rVV10", "program": "our DFT code", "energy_above_hull_meV_per_atom": 28, "magnetic_order": "none"}, "notes_on_the_results": {"notes": ["Part of La 5d lies far down, among the s bands, which pull its lower mark down to −8.4 eV, and can pull its centre too, which comes out at −3.00 eV, so neither is given as a value.", "Within 1.5 eV of the Fermi level the density of states, per eV and atom and averaged over about 0.1 eV, is highest (1.54) at the upper end of that range. Within 1.5 eV of the Fermi level it is lowest (0.055) at −0.95 eV."]}, "run_times": {"this_property": ["Our DFT code, r²SCAN+rVV10 single point with density of states (12 atoms, 405 k-points, 2,048-point k-mesh for the density of states): 2.1 min on 16 vCPUs (AMD EPYC)."]}}